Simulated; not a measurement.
{"formula": "Sr3AlAs3", "space_group": "Cmce", "property": "point defect", "of": {"defect": "interstitial H"}, "method": {"name": "HSE06 supercell at one k-point, with the atoms held where r²SCAN+rVV10 left them after a search in PBEsol, and corrected for its size", "program": "VASP 6.6.1, with our DFT code for the band gap and the permittivities, and pydefect 0.10.1 for the correction", "known_error": "Hydrogen's levels were 0.09 eV from measured ones on average in eight semiconductors."}, "notes": ["Charges from +1 to −1 were calculated, in a supercell of 56 atoms whose images lie 10.1 Å apart. There, at one mean-value k-point, away from Γ, VASP relaxed twelve defect structures with PBEsol, and then, with r²SCAN+rVV10, the best at each charge that the defect held. A relaxation stops, often at its first step in the second functional, once it is predicted to gain under 4 meV more in the first or 8 meV in the second, and that gain is counted. One that runs out of steps may have up to 50 meV left. The size correction (after Kumagai and Oba) uses a static permittivity of 14.7 to 16.5 by axis.", "Only its likeliest places were calculated, so a lower one may have been missed. Only the nearest neighbours are listed, so longer bonds may be left out.", "The remaining notes are on the crystal's structure and ground state.", "The gap in r²SCAN+rVV10 is typically 20 to 30% too narrow, by our tests."], "caution": "The crystal's structure or ground state is in some doubt; see the notes after the results.", "values": {"host_band_gap_eV": 1.58, "stable_charges": [1, -1], "transition_levels": [{"charges": "+1/-1", "above_valence_band_eV": 1.09, "below_conduction_band_eV": 0.49}]}, "structure": {"cell": {"a": 19.129, "b": 6.564, "c": 12.688}, "sites": [["Sr", "8f", 0, 0.174, 0.1512], ["Sr", "16g", 0.1769, 0.1877, 0.8687], ["Al", "8d", 0.4153, 0, 0], ["As", "8f", 0, 0.2096, 0.3976], ["As", "16g", 0.1586, 0.2042, 0.6201]], "relaxed_in": "r²SCAN+rVV10", "starting_structure": "a measured one from the Crystallography Open Database"}, "ground_state": {"method": "r²SCAN+rVV10", "program": "our DFT code", "energy_above_hull_meV_per_atom": 0, "magnetic_order": "none"}, "notes_on_the_results": {"notes": ["VASP then ran HSE06 on four of the defect's structures and on the perfect cell, with the atoms held. Those are the states that were stable in r²SCAN or might become so, and the hybrid hasn't tested any other charge. The valence-band top is the perfect cell's highest level, moved by r²SCAN's step from its k-point to the true top, and the gap of 1.6 eV is HSE06's by our DFT code.", "As the Fermi level rises through the gap, the defect's charge goes from +1 to −1. (+1/−1) lies 1.09 eV above the valence-band top and 0.49 eV below the conduction-band bottom. It takes more than one electron at once (negative U), and there the charge 0 lies 0.46 eV higher by a hydrogen-like estimate.", "Counting from the valence-band top, the study from r²SCAN+rVV10's energies, in the same gap, has (+1/−1) at 1.03 eV.", "At a charge of +1, it has 1 As at 1.56 Å. At a charge of −1, it has 4 Sr at 2.47 to 2.55 Å and 3 As at 2.98 to 3.02 Å.", "The remaining notes are on the crystal's structure and ground state.", "Learned potentials relaxed some other structures of this formula and put them higher, and DFT didn't calculate them, so one may still be lower."]}, "run_times": {"this_property": ["Our DFT code, r²SCAN single point (28 atoms, 12 k-points): 18 s on 4 vCPUs (AMD EPYC).", "Our DFT code, r²SCAN single point (28 atoms, 48 k-points): 16 s on 16 vCPUs (AMD EPYC).", "Our DFT code, r²SCAN single point with band energies (28 atoms, 12 k-points, bands at 31 k-points): 17 s on 16 vCPUs (AMD EPYC).", "Our DFT code, r²SCAN single point with band energies (28 atoms, 12 k-points, bands at 4 k-points): 22 s on 4 vCPUs (AMD EPYC).", "Our DFT code, HSE06 single point (28 atoms, 12 k-points): 2.5 min on 32 vCPUs (AMD EPYC).", "Our DFT code, r²SCAN single point with band energies (28 atoms, 45 k-points, bands at 4 k-points): 46 s on 4 vCPUs (Intel Xeon 6975P-C).", "Our DFT code, r²SCAN DFPT Γ-point phonons, permittivity and Born charges with their ground state (28 atoms, 45 k-points, further k-points of its own for the field's response): 18 min on 16 vCPUs (AMD EPYC).", "pydefect, finite-size charge corrections, 19 runs: 2 to 4 s each on 4 vCPUs, summing to 47 s.", "Its runs, timed or not, include those on the perfect crystal, and the semilocal search for the defect's structures."]}}